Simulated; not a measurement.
{"kind": "a ferroelectric domain wall in a random alloy", "material": "Al₀.₁₆₇Ga₀.₈₃₃N", "phase": "wurtzite (P6₃mc), whose non-polar parent has flat hexagonal layers. That phase is assumed, and needn't be the stable one, nor switch in practice", "condition": "on its own relaxed lattice", "wall": "180° wall on (10-10), the zigzag inversion boundary IDB*", "method": "Plane-wave PAW DFT at 0 K, with no applied field and no zero-point energy, in the DFT code, whose builds are named with the runs below. The main method is r²SCAN+rVV10, on whose forces the structures were relaxed. The periodic cell has 216 sites and two walls, and is 25 Å long. It holds one random arrangement (number 2), with the guests spread evenly over the planes, and its lattice is the single domain's, relaxed in the host's shape. The wall's energy is the mean of four walls, from two cells in which the domains have changed places, so that the alloy's local preference for either domain cancels. One wall was then put at four places, 2.7 Å apart, which climbing elastic bands join, with the wall held flat, so that all the rows of atoms in one plane reverse together. A wall that moves row by row meets lower barriers. The learned potential PET-MAD proposed starts and steps. It relaxed 6 shaken copies of each single domain, 11 of each place of the wall and several starting paths for each band, and DFT tried the lowest. A copy of a single domain in which a row had reversed wasn't counted, though in a rich alloy one can be lower. The values in r²SCAN, PBEsol, LDA and HSE06 are single points on the main method's structures, stretched as each one's lattice of the pure host is, which tend to agree better than separate relaxations would. In a rich alloy the pure host's stretch leaves the other methods under stress. The DFT code's energies are on a shifted 2×2×1 k-mesh, at a cutoff of 540 eV (510 in HSE06). Its search for lower electronic states was on for each of those points, which were closed shells, without spin.", "numerical_checks": "One arrangement in a small cell is only a sample. Along one series of AlScN the wall's energy strayed from a smooth trend by up to about 20%. Barriers hold only for the cell that is named, since in AlN eight lone defects' effects on one changed by 100% of their mean size, on average, in a cell of twice the area.", "series": ["The 180° wall on (10-10), the zigzag inversion boundary IDB*, in AlN alloyed with Ga, in arrangement 2, changing the share of its Al that is replaced", "The 180° wall on (10-10), the zigzag inversion boundary IDB*, in AlN with about 83% of its Al replaced, in arrangement 2, changing the guests"], "lab_check": "No measured barrier or binding energy was found, nor any directly measured wall energy, so those are unchecked. The main method met five of six marks on walls' structure and gap, which were set beforehand. At GaN's (10-10) wall one domain's Ga layers lie 7.5 pm along c from the other's N layers, against a measured 8 ± 1 (7% less), and the wall expands by 4.7 pm, against 0 ± 4, which is the miss (1.7% of the planes' spacing; Labat et al., doi:10.1021/acsnano.5b03857). That plane is lower than (11-20), as is seen. The gap there is unchanged within 0.4%, where luminescence suggests a fall of 0.55% (arXiv:1607.04036). That met its mark only barely, so small changes of a gap shouldn't be trusted. In GaN with 31% Sc, the steps between facing columns are 2% larger for the metals, and 15% smaller for N, than those imaged in a film that its authors modelled at that share (arXiv:2312.08645).", "wall_energy_mJ_per_m2": {"r²SCAN+rVV10": 329, "r²SCAN": 313, "PBEsol": 309, "LDA": 332, "HSE06": 308}, "mean_barrier_of_the_three_steps_in_both_directions_mJ_per_m2": {"r²SCAN+rVV10": 577, "r²SCAN": 574, "PBEsol": 539, "LDA": 568, "HSE06": 578}, "agreement": "The methods agree on the sign of the wall's energy, and span 7% of the largest value. The methods agree on the sign of the mean barrier to one step of the wall, and span 7% of the largest value.", "frame": "The wall lies in the xy plane, with the domain A above it and B below, and a step moves it upwards, so that B grows. From the non-polar parent, A's cations are shifted against its anions towards +x, and B's towards −x, and at a 90° wall both towards +z as well. A row is a line of atoms along x.", "steps": [{"band": 1, "cations_in_the_rows_that_reverse": {"Ga": 10, "Al": 2}, "barrier_upwards_and_downwards_eV": {"r²SCAN+rVV10": [3.455, 3.513], "r²SCAN": [3.452, 3.507], "PBEsol": [3.242, 3.293], "LDA": [3.37, 3.408], "HSE06": [3.473, 3.514]}}, {"band": 2, "cations_in_the_rows_that_reverse": {"Ga": 10, "Al": 2}, "barrier_upwards_and_downwards_eV": {"r²SCAN+rVV10": [3.498, 3.494], "r²SCAN": [3.49, 3.486], "PBEsol": [3.302, 3.299], "LDA": [3.423, 3.42], "HSE06": [3.497, 3.493]}}, {"band": 3, "cations_in_the_rows_that_reverse": {"Ga": 10, "Al": 2}, "barrier_upwards_and_downwards_eV": {"r²SCAN+rVV10": [3.579, 3.551], "r²SCAN": [3.574, 3.548], "PBEsol": [3.356, 3.33], "LDA": [3.474, 3.455], "HSE06": [3.578, 3.561]}}], "in_r²SCAN+rVV10": {"lattice_Å": {"a": 3.164, "c": 5.145}, "shift_between_the_domains_as_a_share_of_the_pure_host's": 1.074, "wall's_area_in_the_cell_Å2": 97.7, "pure_host's_wall_energy_mJ_per_m2": 257, "bonds_and_charges": {"about": "An ion's neighbours are the counter-ions within 1.27 times the mean of its three shortest bonds.", "in_a_single_domain": {"Ga": {"ions_by_number_of_neighbours": {"4": 90}, "shortest_mean_longest_bond_Å": [1.934, 1.943, 1.967], "least_and_most_Bader_charge": [1.66, 1.67]}, "N": {"least_and_most_Bader_charge": [-2.28, -1.67]}, "Al": {"ions_by_number_of_neighbours": {"4": 18}, "shortest_mean_longest_bond_Å": [1.886, 1.894, 1.911], "least_and_most_Bader_charge": [2.5, 2.5]}}, "within_2.9_Å_of_the_walls": {"Ga": {"ions_by_number_of_neighbours": {"4": 40}, "shortest_mean_longest_bond_Å": [1.913, 1.938, 1.995], "least_and_most_Bader_charge": [1.66, 1.69]}, "N": {"least_and_most_Bader_charge": [-2.28, -1.67]}, "Al": {"ions_by_number_of_neighbours": {"4": 8}, "shortest_mean_longest_bond_Å": [1.865, 1.886, 1.922], "least_and_most_Bader_charge": [2.5, 2.5]}}}}, "gap_on_the_k-mesh,_which_misses_Γ,_in_a_single_domain_and_with_the_walls_eV": {"r²SCAN+rVV10": [3.55, 3.58], "HSE06": [4.42, 4.45]}, "structure_in_r²SCAN+rVV10": {"about": "The atoms within 2.9 Å of the plane where the domains were joined, in Å.", "cell": [[10.29, 0.0, 0.0], [0.0, 9.491, 0.0], [-0.007, 1.582, 24.746]], "atoms": ["Ga -0.366 6.331 -1.835", "N 2.859 6.332 -1.852", "Al -0.367 0.007 -1.831", "N 2.860 0.002 -1.847", "Ga -0.355 3.147 -1.825", "N 2.895 3.151 -1.844", "Ga 4.800 6.323 -1.839", "N 7.982 6.328 -1.897", "Ga 4.798 0.007 -1.838", "N 8.033 0.002 -1.905", "Al 4.786 3.156 -1.831", "N 8.005 3.157 -1.852", "Ga 2.219 7.911 -0.970", "N 0.231 7.946 -0.976", "Ga 2.220 1.579 -0.957", "N 0.225 1.540 -0.929", "Ga 2.248 4.740 -0.969", "N 0.268 4.744 -0.963", "Ga 7.399 7.918 -0.977", "N 5.421 7.911 -0.958", "Ga 7.387 1.567 -0.972", "N 5.403 1.615 -0.973", "Ga 7.370 4.746 -0.985", "N 5.385 4.706 -0.978", "Ga 0.306 7.923 0.971", "N 2.284 7.908 0.965", "Al 0.329 1.571 0.963", "N 2.238 1.580 0.986", "Ga 0.332 4.737 0.976", "N 2.309 4.743 0.968", "Ga 5.489 7.914 0.973", "N 7.475 7.946 0.974", "Ga 5.481 1.579 0.966", "N 7.460 1.540 0.979", "Ga 5.466 4.739 0.962", "N 7.445 4.747 0.956", "Ga 2.908 9.490 1.845", "N -0.325 9.531 1.835", "Ga 2.912 3.156 1.854", "N -0.275 3.124 1.833", "Ga 2.919 6.330 1.849", "N -0.294 6.323 1.858", "Al 8.077 9.491 1.844", "N 4.844 9.493 1.852", "Ga 8.074 3.156 1.836", "N 4.852 3.156 1.859", "Ga 8.061 6.332 1.851", "N 4.863 6.328 1.857"]}, "run_times": ["r²SCAN+rVV10 relaxation of the unit cell, with starts or steps proposed by the learned potential PET-MAD, and its Berry phases (4 atoms): 26 s on 8 vCPUs (AMD EPYC).", "r²SCAN+rVV10 relaxations and elastic bands of a clean wall in the DFT code, with starts or steps proposed by the learned potential PET-MAD (36 atoms): 259 s on 8 vCPUs (AMD EPYC).", "r²SCAN+rVV10 single points, with a search for lower electronic states (36 atoms): 39 s on 8 vCPUs (AMD EPYC).", "r²SCAN+rVV10 relaxations of the alloy's two single domains, in the DFT code, with starts or steps proposed by the learned potential PET-MAD (216 atoms): 251 s on 16 vCPUs (AMD EPYC).", "r²SCAN+rVV10 relaxations of the alloy with the wall at one place, in the DFT code, with starts or steps proposed by the learned potential PET-MAD, 5 runs (216 atoms): 262 to 447 s each on 16 vCPUs (AMD EPYC).", "r²SCAN+rVV10 elastic bands of one step of the wall, in the DFT code, with starts or steps proposed by the learned potential PET-MAD, 3 runs (216 atoms): 1,051 to 1,403 s each on 16 vCPUs (AMD EPYC).", "r²SCAN+rVV10 single points, with a search for lower electronic states (216 atoms): 766 s on 16 vCPUs (Intel Xeon).", "r²SCAN relaxation of the unit cell, with starts or steps proposed by the learned potential PET-MAD, and its Berry phases (4 atoms): 22 s on 8 vCPUs (AMD EPYC).", "r²SCAN single points, with a search for lower electronic states (216 atoms): 494 s on 16 vCPUs (AMD EPYC).", "PBEsol relaxation of the unit cell, with starts or steps proposed by the learned potential PET-MAD, and its Berry phases (4 atoms): 20 s on 8 vCPUs (AMD EPYC).", "PBEsol single points, with a search for lower electronic states (216 atoms): 454 s on 16 vCPUs (AMD EPYC).", "LDA relaxation of the unit cell, with starts or steps proposed by the learned potential PET-MAD, and its Berry phases (4 atoms): 17 s on 8 vCPUs (AMD EPYC).", "LDA single points, with a search for lower electronic states (216 atoms): 381 s on 16 vCPUs (AMD EPYC).", "HSE06 relaxation of the unit cell, with starts or steps proposed by the learned potential PET-MAD (4 atoms): 19 s on 8 vCPUs (AMD EPYC).", "HSE06 single points, with a search for lower electronic states (216 atoms): 202 s on one H200."]}